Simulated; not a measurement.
{"formula": "Ba2Ni(BO3)2", "space_group": "C2/m", "property": "dielectric response", "method": {"name": "r²SCAN+U (U = 2.4 eV on Ni) finite displacements for the vibrations and the Born charges, by forces and Berry phases, and HSE06 perturbation theory for the electronic permittivity, at 0 K, in its magnetic order and averaged over that order's domains", "program": "dft", "known_error": "In our tests of this method on magnetic insulators in which HSE06 gave a value, most of them with a U, the electronic permittivity was typically 5% from the measured one (12 crystals, whose mean errors reached 10%), and the static one typically 7% (15, many measured at room temperature, whose mean errors reached 21%)."}, "notes": ["Perturbation theory here doesn't take r²SCAN with spin, so the electronic permittivity is HSE06's, on the same structure.", "The indices and the reflectance, at normal incidence, hold well below the gap and above the vibrations, and the polarisability is by Clausius and Mossotti's relation. A single permittivity is a mean over directions, and the single index and the reflectance follow from the mean electronic permittivity. The principal indices are listed lowest first, and the birefringence is their spread.", "Tensors have x along a and y in the plane of a and b, and a Born tensor is that of the atom at its site's listed position, with a row for each direction of the field. An element's sites are numbered in the structure's order.", "The listed frequencies are harmonic, at Γ and transverse, with each degenerate set given once. Stability away from Γ wasn't calculated.", "The remaining notes are on the crystal's structure and ground state.", "In our tests on oxides of divalent Mn or Ni, the gap in r²SCAN with a U was mostly too narrow, by up to 1.8 eV.", "r²SCAN+U can choose the wrong magnetic order, or give one to a crystal that really has none."], "structure": {"cell": {"a": 9.321, "b": 5.301, "c": 6.242, "beta": 117.97}, "sites": [["Ba", "4i", 0.218, 0, 0.6741], ["Ni", "2a", 0, 0, 0], ["B", "4i", 0.4189, 0, 0.2271], ["O", "4i", 0.2631, 0, 0.2012], ["O", "8j", -0.002, 0.2741, 0.2409]], "relaxed_in": "r²SCAN+U (U = 2.4 eV on Ni)", "starting_structure": "a calculated one from the Open Quantum Materials Database"}, "values": {"static_permittivity": 11.0, "electronic_permittivity": 3.4, "ionic_permittivity": 7.56, "refractive_index": 1.84, "principal_refractive_indices": [1.76, 1.881, 1.886], "birefringence": 0.126, "reflectance_below_the_gap": 0.088, "electronic_polarisability_Å3_per_formula_unit": 14.4, "static_permittivity_tensor": [[11.2, 0, -0.2], [0, 10.6, 0], [-0.2, 0, 11.1]], "electronic_permittivity_tensor": [[3.54, 0, 0.02], [0, 3.56, 0], [0.02, 0, 3.1]], "born_charges_e": [{"site": "Ba", "mean": 2.8, "tensor": [[2.99, 0, 0.03], [0, 2.96, 0], [0.02, 0, 2.44]]}, {"site": "Ni", "mean": 2.27, "tensor": [[2.38, 0, -0.07], [0, 2.41, 0], [-0.04, 0, 2.01]]}, {"site": "B", "mean": 2.09, "tensor": [[2.87, 0, 0.25], [0, 2.9, 0], [0.21, 0, 0.51]]}, {"site": "O1", "mean": -2.0, "tensor": [[-2.78, 0, -0.17], [0, -1.89, 0], [-0.22, 0, -1.32]]}, {"site": "O2", "mean": -2.01, "tensor": [[-2.14, 0.36, -0.04], [0.37, -2.58, 0.03], [0.01, -0.04, -1.32]]}], "infrared_active_frequencies_cm-1": [125, 160, 161, 213, 241, 243, 260, 279, 307, 567, 580, 746, 917, 1197, 1206], "permittivity_that_each_adds": [2.1, 0.11, 0.43, 1.37, 1.14, 0.74, 0.13, 0.58, 0.38, 0.02, 0.03, 0.06, 0.0, 0.24, 0.24], "other_optical_frequencies_cm-1": [63, 80, 101, 171, 175, 222, 252, 257, 311, 567, 573, 781, 930, 1173, 1190], "highest_polar_longitudinal_frequency_cm-1": 1329}, "ground_state": {"method": "r²SCAN+U", "program": "dft", "energy_above_hull_meV_per_atom": 5, "magnetic_order": "antiferromagnetic"}, "notes_on_the_results": {"notes": ["Of the 7.56 that the ions add to the mean permittivity, 2.10 comes from the vibration at 125 cm⁻¹ (kinetic energy 39% O, 38% Ba and 16% Ni), 1.37 from that at 213 cm⁻¹ (71% O and 20% Ni) and 1.14 from that at 241 cm⁻¹ (69% O and 24% Ni). The polar vibrations' mean frequency, weighted by what each adds and taken over inverse squares, is 181 cm⁻¹.", "The lowest optical vibration's kinetic energy is 56% Ba and 40% O, and the highest one's 76% B and 24% O.", "The structure's symmetry forbids piezoelectricity.", "For comparison, the crystal was relaxed again and calculated wholly in PBEsol, with a U of 6.2 eV on Ni. Its volume there is 1.9% smaller. Its gap on the k-mesh is then 3.51 eV. That gives a mean electronic permittivity of 3.81 and a static one of 11.9, with the lowest vibration at 61 cm⁻¹. That relaxation, and any run in PBEsol with phonons or Berry phases, count in this record's times, but not in its values."]}, "run_times": {"this_property": ["r²SCAN+U finite-difference Γ-point phonons with their ground state (22 atoms, 36 k-points, spin-polarised): 9.8 min on 16 vCPUs (Intel Xeon).", "r²SCAN+U single point with Berry-phase polarisation, 34 runs (22 atoms, 60 k-points, spin-polarised): 14 to 50 s each on 16 vCPUs (Intel Xeon), summing to 20 min.", "HSE06 single point (22 atoms, 12 k-points, spin-polarised): 49 s on 16 vCPUs (Intel Xeon).", "HSE06 DFPT permittivity and Born charges with their ground state (22 atoms, 12 k-points, further k-points of its own for the field's response, spin-polarised): 6.8 min on 16 vCPUs (Intel Xeon).", "PBEsol+U single point (22 atoms, 36 k-points, spin-polarised): 14 s on 4 vCPUs (AMD EPYC).", "PBEsol+U single point (22 atoms, 144 k-points, spin-polarised): 12 s on 16 vCPUs (AMD EPYC).", "PBEsol+U relaxation (22 atoms, 36 k-points, spin-polarised, 7 steps): 16 s on 16 vCPUs (AMD EPYC).", "PBEsol+U single point with band energies, 2 runs (22 atoms, 144 k-points, spin-polarised): 24 s (bands at 29 k-points) and 28 s (bands at 147 k-points) on 16 vCPUs (AMD EPYC).", "PBEsol+U DFPT Γ-point phonons, permittivity and Born charges with their ground state (22 atoms, 36 k-points, further k-points of its own for the field's response, spin-polarised): 2.8 min on 16 vCPUs (Intel Xeon).", "Together these used 11 vCPU-hours."]}}